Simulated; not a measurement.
{"formula": "SrCu2OSe", "space_group": "Cmcm", "property": "plasma frequency and Fermi velocity", "method": {"name": "r²SCAN", "program": "The DFT code and BoltzTraP2 26.3.1", "known_error": "In our tests on 28 metals, its plasma frequencies missed the measured ones by 13% in the median and were mostly too high, most of all in the magnets Fe and FeSn, at 1.7 and 2.6 times the measured."}, "notes": ["The remaining notes are on the crystal's structure and ground state.", "r²SCAN binds monovalent Cu in oxides too weakly against divalent Cu and the metal, by about 0.1 eV for each Cu atom in our test against measurement. So it makes Cu₂O unstable against CuO and Cu, though the real one is stable.", "r²SCAN puts Cu's and Ag's filled d levels too high, so such a compound's gap is typically 0.6 to 1.1 eV too narrow, and can close."], "caution": "Some of these results are doubtful; see the notes after them.", "structure": {"cell": {"a": 3.767, "b": 11.75, "c": 7.24}, "sites": [["Sr", "4c", 0, 0.4666, 0.25], ["Cu", "8f", 0, 0.168, 0.058], ["O", "4a", 0, 0, 0], ["Se", "4c", 0, 0.7375, 0.25]], "relaxed_in": "r²SCAN", "starting_structure": "a calculated one from the Alexandria database"}, "values": {"plasma_frequency_eV": null, "rms_fermi_velocity_1e5_m_per_s": null, "resistivity_times_mean_free_path_1e-16_ohm_m2": null}, "ground_state": {"method": "r²SCAN", "program": "dft", "energy_above_hull_meV_per_atom": 92, "magnetic_order": "none"}, "notes_on_the_results": {"notes": ["BoltzTraP2 interpolated the bands from 11726 irreducible k-points. The sums over the Fermi surface are at 300 K, without spin–orbit coupling. The plasma frequency is Drude's, unscreened. All electrons are taken to have one mean free path λ, which isn't calculated. Correlations that make electrons heavier are left out. The figures below failed a check, so they are only a guide, and aren't given as values.", "The plasma frequency is 0.41 eV along a, 0.25 along c and 0.13 along b, with a root mean square of 0.29. The root-mean-square velocity is 3.92 × 10⁵ m/s. On their own k-mesh, these sums have 0.003 states per eV and atom at the Fermi level.", "The resistivity times λ is 1300 × 10⁻¹⁶ Ω m² along a, 3800 along c and 14000 along b, with a harmonic mean of 2700. A product of over 999 isn't given as a value, since it is only rough, and the k-mesh's noise can make it far too low.", "With under 0.02 states per eV and atom at the Fermi level the sums are unsure, since the k-meshes may miss or misjudge such small pockets of carriers. The valence and conduction bands overlap by next to nothing, if at all, so the number of carriers depends strongly on the temperature.", "These figures aren't quite converged: between the two densest k-meshes that were used, the lowest, the middle and the highest plasma frequency differ by 0.00, 0.01 and 0.01 eV, and their root mean square by 3%.", "A plasma frequency under 0.2 eV may be mostly the k-mesh's noise."]}, "run_times": {"this_property": ["r²SCAN single point with band energies, 23 runs (10 atoms, 288 k-points): from 11 s (bands at 99 k-points) to 31 s (bands at 1,303 k-points) on 16 vCPUs (AMD EPYC), summing to 8.1 min.", "BoltzTraP2, band interpolation and Boltzmann transport, 4 runs (10 atoms, 4 bands): from 2 s (99 irreducible k-points) to 12 s (1,463 irreducible k-points) on 4 vCPUs (AMD EPYC), summing to 19 s.", "BoltzTraP2, band interpolation and Boltzmann transport, 2 runs (10 atoms, 4 bands): 59 s (4,212 irreducible k-points) and 8.3 min (11,726 irreducible k-points) on 32 vCPUs (Intel Xeon).", "Together these used 7.1 vCPU-hours."]}}